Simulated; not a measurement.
{"formula": "Bi2S3", "space_group": "Pnma", "property": "the optical frequencies, with the atoms that move in each", "method": {"name": "lattice dynamics at Γ, starting from the crystal as relaxed in RPBE", "program": "our DFT code", "run_in": "RPBE", "as_run": ["Our DFT code calculated the vibrations at Γ by perturbation theory in RPBE, for the relaxed crystal."], "in_general": "The harmonic frequencies at the zone centre of the primitive cell are calculated in the ground state's own method and magnetic order, for a metal or an insulator. They leave out the longitudinal shift, anharmonicity and the rest of the zone, so they can't show that a crystal is stable. Against 15 or more crystals' measurements, r²SCAN's and HSE06's highest frequency was typically 2 or 3% off, more if soft. Our DFT code gives the force constants, or VASP the forces on displaced atoms, from which our own scripts take them. The scripts impose the crystal's symmetry and the acoustic sum rule, and find the modes."}, "notes": ["Our DFT code calculated the vibrations at Γ by perturbation theory in RPBE, for the relaxed crystal."], "caution": "Some of these results are doubtful; see the notes after them.", "structure": {"cell": {"a": 15.771, "b": 4.073, "c": 10.956}, "sites": [["Bi", "4c", 0.0338, 0.25, 0.1573], ["Bi", "4c", 0.387, 0.25, 0.9628], ["S", "4c", 0.034, 0.25, 0.6402], ["S", "4c", 0.1704, 0.25, 0.3168], ["S", "4c", 0.3956, 0.25, 0.5333]], "relaxed_in": "RPBE", "starting_structure": "a measured one from the Crystallography Open Database"}, "values": {"lowest_optical_vibration_at_Γ_in_cm⁻¹": -6, "highest_vibration_at_Γ_without_the_longitudinal_shift_in_cm⁻¹": 295}, "notes_on_the_results": {"notes": ["Optical vibrations at Γ in cm⁻¹, each with the element that has the largest share of its kinetic energy: 6i (81% Bi), 7 (82% Bi), 10 (82% Bi), 34 (91% Bi), 36 (92% Bi), 37 (95% Bi), 37 (95% Bi), 38 (86% Bi), 39 (88% Bi), 41 (94% Bi), 42 (94% Bi), 48 (95% Bi), 48 (95% Bi), 54 (89% Bi), 56 (88% Bi), 60 (75% Bi), 60 (74% Bi), 68 (85% Bi), 68 (85% Bi), 90 (90% Bi), 91 (90% Bi), 97 (84% S), 98 (84% S), 109 (74% S), 110 (74% S), 137 (95% S), 137 (93% S), 144 (99% S), 144 (99% S), 161 (98% S), 162 (98% S), 187 (97% S), 187 (97% S), 190 (95% S), 190 (95% S), 190 (89% S), 193 (91% S), 199 (99% S), 199 (94% S), 199 (95% S), 202 (96% S), 202 (96% S), 203 (99% S), 229 (92% S), 230 (85% S), 234 (92% S), 234 (85% S), 239 (94% S), 239 (95% S), 251 (87% S), 254 (87% S), 264 (90% S), 265 (89% S), 271 (89% S), 272 (89% S), 292 (88% S), 295 (87% S). In a polar crystal these are the transverse frequencies.", "The lowest frequency is too near zero to tell whether the crystal would distort, since for such a vibration a real one under 20 cm⁻¹ can't be told from an imaginary one.", "By site, the lowest vibration's kinetic energy is 40% Bi2 and 40% Bi1.", "With an imaginary vibration, no element's frequency in step with its copies is given, nor the root mean square of all."], "on_the_method": {"caveats": ["The lowest frequency is too near zero to tell whether the crystal would distort, since for such a vibration a real one under 20 cm⁻¹ can't be told from an imaginary one.", "Its layers, chains or molecules are all but unbound in this functional, so its volume probably depends on where the relaxation stopped."]}}, "run_times": {"this_calculation": ["Our DFT code, RPBE DFPT Γ-point phonons with their ground state (20 atoms, 24 k-points): 15 min on 16 vCPUs (Intel Xeon)."]}}